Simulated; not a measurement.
{"formula": "Mg4Sb2O9", "space_group": "P-1", "property": "orbital make-up of the electronic states", "method": {"name": "r²SCAN, with Löwdin's projections of the states", "program": "our DFT code", "known_error": "In our tests on 61 crystals, our DFT code and VASP agreed within 0.05 eV on a centre and 1 point on a share nine times in ten, but another choice of orbitals often changes a share by 10 to 60% of itself, and typically moves a centre by 0.1 eV, or by 0.3 for an early metal's d and 0.7 for a metal's p."}, "notes": ["Our DFT code projects the states on free atoms' orbitals, made orthogonal by Löwdin's method, and our own script averages over energy, so counts and shares are approximate.", "A shell's centre is the mean energy of the middle 80% of its filled states, over all its element's atoms, and its marks are the means around their 10% and 90% points. Its count includes its share of the bonds, so a formally empty shell has one too.", "What a shell has below the lowest energy that is counted, as in the 2s bands of N, O and F, is left out, so its count can be short.", "Energies are from the valence-band top, and states are counted down to −12 eV, or −17 for Sb 5s. A shell may have gaps between its marks, so its centre is a mean and needn't be a level. Weight in a distant band can pull a mark far out, and the centre too.", "The shares of the highest filled and the lowest empty state are means over any states that are degenerate with them. Those within 0.3 eV can differ, since a flatter band nearby can outweigh that state.", "These states are calculated without spin–orbit coupling, which would split Sb 5p.", "The remaining notes are on the crystal's structure and ground state.", "The gap in r²SCAN is typically 20 to 30% too narrow, by our tests."], "caution": "Some of these results are doubtful; see the notes after them.", "values": {"filled_shells": {"Sb 5s": {"electrons_per_atom": 0.7, "centre_eV": -7.75, "lower_mark_eV": -8.9, "upper_mark_eV": -6.4}, "Sb 5p": {"electrons_per_atom": 1.1, "centre_eV": -4.45, "lower_mark_eV": -5.7, "upper_mark_eV": -2.7}, "O 2p": {"electrons_per_atom": 5.2, "centre_eV": -2.18, "lower_mark_eV": -5.2, "upper_mark_eV": -0.4}}, "shares_within_0.3_eV_of_the_valence_band_top_percent": {"O 2p": 98, "the rest": 2}, "shares_within_0.3_eV_of_the_conduction_band_bottom_percent": {"Sb 5s": 30, "O 2p": 28, "Sb 5p": 1, "the rest": 41}, "shares_of_the_highest_filled_state_percent": {"O 2p": 98, "the rest": 2}, "shares_of_the_lowest_empty_state_percent": {"Sb 5s": 29, "O 2p": 23, "Sb 5p": 1, "the rest": 47}}, "structure": {"cell": {"a": 5.179, "b": 5.568, "c": 11.711, "alpha": 98.15, "beta": 102.75, "gamma": 90.71}, "sites": [["Mg", "2i", 0.0365, 0.3438, 0.0966], ["Mg", "2i", 0.1178, 0.8306, 0.2298], ["Mg", "2i", 0.2753, 0.0156, 0.5792], ["Mg", "2i", 0.3863, 0.6708, 0.7673], ["Sb", "2i", 0.2143, 0.5306, 0.4267], ["Sb", "2i", 0.4427, 0.1502, 0.8937], ["O", "2i", 0.0749, 0.8485, 0.4037], ["O", "2i", 0.127, 0.9188, 0.8345], ["O", "2i", 0.139, 0.6353, 0.596], ["O", "2i", 0.2089, 0.6817, 0.0672], ["O", "2i", 0.2241, 0.4059, 0.8336], ["O", "2i", 0.2813, 0.477, 0.272], ["O", "2i", 0.3778, 0.1728, 0.058], ["O", "2i", 0.4362, 0.2712, 0.4974], ["O", "2i", 0.4843, 0.9827, 0.2634]], "relaxed_in": "r²SCAN", "starting_structure": "a calculated one from the Materials Project"}, "ground_state": {"method": "r²SCAN", "program": "our DFT code", "energy_above_hull_meV_per_atom": 15, "magnetic_order": "none"}, "notes_on_the_results": {"notes": ["The rest of the states lies in shells that aren't named, such as most elements' outer s, or in no orbital, as between the atoms. At the conduction-band bottom it is so large that the named shells are a poor description. Most metals' empty p shells aren't projected on, so their neighbours' counts and shares take in part of that weight.", "The remaining notes are on the crystal's structure and ground state.", "The crystal lies 15 meV per atom above another structure of this formula, one from Alexandria in space group P-3c1."]}, "run_times": {"this_property": ["Our DFT code, r²SCAN single point with density of states (30 atoms, 75 k-points, 550-point k-mesh for the density of states): 82 s on 16 vCPUs (AMD EPYC)."]}}